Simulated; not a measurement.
{"formula": "Er2SiO5", "space_group": "C2/c", "property": "dielectric response", "method": {"name": "r²SCAN perturbation theory, at 0 K", "program": "our DFT code", "known_error": "In our tests against measurements, in r²SCAN, electronic permittivities of main-group and closed-shell compounds were typically 4% too high (65 crystals), and static ones under 20 were 4% off (85, mostly measured at room temperature); in oxides with 4f in the core, three electronic ones were within 7% and four static ones under 30 were 1 to 22% off."}, "notes": ["The indices and the reflectance, at normal incidence, hold well below the gap and above the vibrations, and the polarisability is by Clausius and Mossotti's relation. A single permittivity is a mean over directions, and the single index and the reflectance follow from the mean electronic permittivity. The principal indices are listed lowest first, and the birefringence is their spread.", "Tensors have x along a and y in the plane of a and b, and a Born tensor is that of the atom at its site's listed position, with a row for each direction of the field. An element's sites are numbered in the structure's order.", "The listed frequencies are harmonic, at Γ and transverse, with each degenerate set given once. Stability away from Γ wasn't calculated.", "The remaining notes are on the crystal's structure and ground state.", "Er is calculated as trivalent, with its 4f electrons held in the core, so their moment and levels are left out. Its PAW file is pslibrary's, regenerated with an added f projector that was set by agreement with VASP.", "The gap in r²SCAN is usually too narrow, but the 4f levels that are left out, above all Pr's and Tb's, can really lie inside a wide gap, and make the real one narrower still."], "structure": {"cell": {"a": 14.332, "b": 6.659, "c": 10.281, "beta": 122.24}, "sites": [["Er", "8f", 0.0365, 0.244, 0.465], ["Er", "8f", 0.1405, 0.1255, 0.835], ["Si", "8f", 0.1819, 0.4083, 0.3079], ["O", "8f", 0.0182, 0.0968, 0.8983], ["O", "8f", 0.0888, 0.4982, 0.1404], ["O", "8f", 0.1188, 0.2102, 0.3206], ["O", "8f", 0.2012, 0.4318, 0.9396], ["O", "8f", 0.2025, 0.1478, 0.675]], "relaxed_in": "r²SCAN", "starting_structure": "a calculated one from the Materials Project"}, "values": {"static_permittivity": 10.7, "electronic_permittivity": 3.3, "ionic_permittivity": 7.42, "refractive_index": 1.82, "principal_refractive_indices": [1.808, 1.809, 1.833], "birefringence": 0.026, "reflectance_below_the_gap": 0.084, "electronic_polarisability_Å3_per_formula_unit": 10.7, "static_permittivity_tensor": [[9.7, 0, -0.17], [0, 10.8, 0], [-0.17, 0, 11.7]], "electronic_permittivity_tensor": [[3.28, 0, -0.03], [0, 3.27, 0], [-0.03, 0, 3.35]], "born_charges_e": [{"site": "Er1", "mean": 3.68, "tensor": [[3.38, -0.1, -0.22], [-0.12, 3.75, -0.01], [-0.25, -0.02, 3.92]]}, {"site": "Er2", "mean": 3.74, "tensor": [[3.81, 0.42, -0.03], [0.4, 3.61, 0.11], [0.1, 0.11, 3.81]]}, {"site": "Si", "mean": 3.23, "tensor": [[3.44, 0.1, 0.28], [0.06, 3.15, 0.12], [0.15, 0.02, 3.09]]}, {"site": "O1", "mean": -2.36, "tensor": [[-2.74, 0.18, 0.44], [0.25, -2.02, 0.01], [0.43, 0.08, -2.33]]}, {"site": "O2", "mean": -2.04, "tensor": [[-1.44, -0.26, -0.36], [-0.25, -2.3, 0.36], [-0.36, 0.27, -2.37]]}, {"site": "O3", "mean": -2.11, "tensor": [[-2.01, -0.4, 0.18], [-0.42, -2.5, 0.11], [0.2, 0.13, -1.82]]}, {"site": "O4", "mean": -2.07, "tensor": [[-1.5, -0.2, -0.29], [-0.19, -2.32, 0.26], [-0.23, 0.27, -2.38]]}, {"site": "O5", "mean": -2.07, "tensor": [[-2.92, 0.27, 0], [0.3, -1.37, 0.17], [-0.05, 0.17, -1.92]]}], "infrared_active_frequencies_cm-1": [50, 85, 89, 92, 117, 120, 156, 161, 176, 176, 192, 210, 212, 219, 229, 247, 249, 282, 300, 302, 311, 344, 351, 382, 384, 417, 431, 440, 466, 515, 519, 519, 542, 542, 565, 574, 603, 877, 878, 886, 894, 911, 922, 967, 977], "permittivity_that_each_adds": [0.24, 0.13, 0.02, 0.01, 0.0, 0.05, 0.32, 0.36, 0.04, 0.15, 0.33, 0.13, 1.32, 0.4, 0.61, 0.28, 0.13, 0.14, 0.15, 0.31, 0.47, 0.12, 0.23, 0.19, 0.0, 0.04, 0.01, 0.09, 0.09, 0.02, 0.01, 0.23, 0.07, 0.01, 0.04, 0.15, 0.06, 0.0, 0.07, 0.0, 0.09, 0.09, 0.07, 0.0, 0.15], "other_optical_frequencies_cm-1": [72, 77, 89, 98, 122, 123, 127, 141, 145, 150, 155, 157, 178, 197, 205, 218, 219, 233, 262, 267, 308, 315, 319, 336, 358, 374, 379, 405, 407, 411, 429, 435, 517, 525, 537, 552, 560, 570, 582, 613, 878, 888, 908, 910, 950, 966, 976, 1003], "highest_polar_longitudinal_frequency_cm-1": 1058}, "measured": ["Measured: refractive index 1.825 (at 589 nm, greatest principal value).", "Measured: refractive index 1.807 (at 589 nm, least principal value)."], "ground_state": {"method": "r²SCAN", "program": "our DFT code", "energy_above_hull_meV_per_atom": 0, "magnetic_order_without_4f_moments": "none"}, "notes_on_the_results": {"notes": ["Of the 7.42 that the ions add to the mean permittivity, 1.32 comes from the vibration at 212 cm⁻¹ (kinetic energy 75% O and 16% Er) and 0.61 from that at 229 cm⁻¹ (60% O, 22% Er and 19% Si). The lowest vibration that adds 0.1 or more is at 50 cm⁻¹ (76% Er and 21% O), and adds 0.24. The polar vibrations' mean frequency, weighted by what each adds and taken over inverse squares, is 175 cm⁻¹.", "The lowest optical vibration's kinetic energy is 76% Er and 21% O, and the highest one's 60% O and 40% Si.", "The structure's symmetry forbids piezoelectricity."]}, "run_times": {"this_property": ["Our DFT code, r²SCAN DFPT Γ-point phonons, permittivity and Born charges with their ground state (32 atoms, 30 k-points): 18 min on 16 vCPUs (AMD EPYC)."]}}